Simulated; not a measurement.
{"formula": "Na2AgCeCl8", "space_group": "P-1", "property": "effective masses", "method": {"name": "r²SCAN+rVV10 without spin–orbit coupling or phonons, as the bare bands' conductivity masses, averaged over each edge's carriers at 300 K", "program": "The DFT code and BoltzTraP2 26.3.1"}, "notes": ["A carrier's mass is the harmonic mean over directions.", "The distance to the next band is the least at one k-point, among the states within 0.1 eV of the edge.", "The moments are held in their order, which a real crystal may have lost at 300 K. Another order, even of nearly the same energy, can halve or double a heavy mass.", "Values are capped at 50 mₑ. A heavier mass is only rough, and the interpolation's noise can make it far too light.", "The remaining notes are on the crystal's structure and ground state.", "Without a U, the gap in r²SCAN+rVV10 of a compound with moments on an open d shell can be several times too narrow.", "r²SCAN+rVV10 can choose the wrong magnetic order, or give one to a crystal that really has none."], "caution": "Some of these results are doubtful; see the notes after them.", "values": {"electron_mass_mₑ": "over 50", "electron_masses_by_direction_mₑ": {"at 11° from the normal to the ac plane": 24, "at 14° from [10−1]": "over 50", "at 24° from a": "over 50"}, "electron_density_of_states_mass_mₑ": 14, "effective_density_of_conduction_states_at_300_K_per_cm3": 1.3e+21, "distance_to_the_next_conduction_band_of_its_spin_eV": 0.15, "hole_mass_mₑ": 14, "hole_masses_by_direction_mₑ": {"along c": 6.7, "at 3° from [1−10]": 18, "at 4° from [110]": "over 50"}, "hole_density_of_states_mass_mₑ": 9.8, "effective_density_of_valence_states_at_300_K_per_cm3": 7.7e+20, "distance_to_the_next_valence_band_of_its_spin_eV": 0.27}, "structure": {"cell": {"a": 6.163, "b": 6.36, "c": 8.075, "alpha": 86.91, "beta": 86.43, "gamma": 85.83}, "sites": [["Na", "2i", 0.4889, 0.4851, 0.7643], ["Ag", "1a", 0, 0, 0], ["Ce", "1b", 0, 0, 0.5], ["Cl", "2i", 0.2195, 0.1407, 0.7481], ["Cl", "2i", 0.2592, 0.1609, 0.2697], ["Cl", "2i", 0.2355, 0.6792, 0.0058], ["Cl", "2i", 0.2507, 0.6521, 0.5046]], "relaxed_in": "r²SCAN+rVV10", "starting_structure": "a calculated one from the Alexandria database"}, "ground_state": {"method": "r²SCAN+rVV10", "program": "dft", "energy_above_hull_meV_per_atom": 42, "magnetic_order": "antiferromagnetic"}, "notes_on_the_results": {"notes": ["Electrons: 24.3 mₑ at 11° from the normal to the ac plane, 100 at 14° from [10−1] and 160 at 24° from a, with a harmonic mean of 52. Their density-of-states mass, with all bands and valleys, is 14.0 mₑ. At the edge's own wavevector, the next band of its spin lies 0.20 eV higher. Among the states within 0.1 eV of the edge, that vertical distance falls to about 0.15 eV.", "Holes: 6.73 mₑ along c, 17.5 at 3° from [1−10] and 230 at 4° from [110], with a harmonic mean of 14.3. Their density-of-states mass, with all bands and valleys, is 9.82 mₑ. At the edge's own wavevector, the next band of its spin lies 0.48 eV lower. Among the states within 0.1 eV of the edge, that vertical distance falls to about 0.27 eV.", "The gap of these bands, 0.63 eV, is well under HSE06's, 1.60, so their edges may be other states than the real ones, or have other shapes.", "The conduction band may be cerium's 4f, which r²SCAN misplaces.", "The magnetic cell is twice as large as the crystal's primitive cell. That folds the bands, so the next band can be the same one, brought from another wavevector."], "on_the_method": {"known_error": "We have no test on magnets or on bands as narrow as its electrons' and holes', whose masses depend strongly on the functional, and whose real carriers often hop as small polarons."}}, "run_times": {"this_property": ["r²SCAN+rVV10 single point with band energies, 5 runs (24 atoms, 72 k-points, spin-polarised): from 50 s (bands at 2 k-points) to 3.3 min (bands at 320 k-points) on 16 vCPUs, summing to 9.9 min.", "BoltzTraP2, band interpolation and Boltzmann transport (24 atoms, 24 bands, 163 irreducible k-points): 5 s on 4 vCPUs (AMD EPYC).", "Together these used 2.6 vCPU-hours."]}}